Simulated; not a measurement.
{"formula": "C8H10CdClN5O2S2", "space_group": "P2_1", "property": "relaxed structure and formation energy", "method": {"name": "r²SCAN+rVV10", "program": "dft", "known_error": "On molecular and organic crystals with hydrogen in our tests, none with a Hubbard U, it put 14 formation energies 0.1 eV per atom below their measured enthalpies, and made volumes 5% too small, on average. Its competing phases and elements may have used any of our builds. Put on one zero, their energies agreed within 0.13 meV per atom in nine of ten, but about one magnetic run in fifty ended in another state."}, "notes": ["The hull is built from a list of measured and predicted phases of these elements, in the same method. Most of those were relaxed by a learned potential and then loosely by DFT, which in a few left the potential's cell as it was.", "The formation energy leaves out zero-point energy, which matters with so much hydrogen, and in our tests those of compounds rich in N–H bonds lay 0.06 to 0.19 eV per atom below their measured enthalpies.", "An organic compound can lie far above the hull and still keep, since its bonds change only over high barriers.", "The groups are judged by their atoms' distances, and leave out bonds to metals.", "A label such as C1 counts that element's sites, in the structure's order.", "Our list of phases has no other structure of this formula, so none was compared.", "The gap in r²SCAN+rVV10 is typically 20 to 30% too narrow, by our tests."], "structure": {"cell": {"a": 6.927, "b": 10.2, "c": 9.261, "beta": 106.72}, "sites": [["Cd", "2a", 0.0765, -0.0009, 0.436], ["C", "2a", 0.0117, 0.7584, 0.9627], ["C", "2a", 0.0399, 0.6641, 0.8663], ["C", "2a", 0.0718, 0.5864, 0.2824], ["C", "2a", 0.084, 0.715, 0.3683], ["C", "2a", 0.2231, 0.5901, 0.8772], ["C", "2a", 0.2819, 0.213, 0.2516], ["C", "2a", 0.3908, 0.4351, 0.7922], ["C", "2a", 0.4059, 0.6051, 0.9817], ["O", "2a", -0.0014, 0.723, 0.4706], ["O", "2a", 0.173, 0.8103, 0.3268], ["N", "2a", 0.0864, 0.4724, 0.3814], ["N", "2a", 0.1271, 0.1392, 0.2545], ["N", "2a", 0.2158, 0.494, 0.7705], ["N", "2a", 0.425, 0.3355, 0.7081], ["N", "2a", 0.4648, 0.2059, 0.3532], ["H", "2a", 0.0209, 0.3924, 0.3218], ["H", "2a", 0.0769, 0.0858, 0.8008], ["H", "2a", 0.1133, 0.793, 0.0671], ["H", "2a", 0.1857, 0.5843, 0.222], ["H", "2a", 0.2349, 0.4499, 0.4271], ["H", "2a", 0.3055, 0.2907, 0.6354], ["H", "2a", 0.4514, 0.6725, 0.0752], ["H", "2a", 0.4727, 0.1508, 0.4466], ["H", "2a", 0.4334, 0.8136, 0.2963], ["H", "2a", 0.4475, 0.7874, 0.6325], ["S", "2a", 0.2307, 0.3181, 0.0969], ["S", "2a", 0.4253, 0.9928, 0.0493], ["Cl", "2a", 0.4243, 0.0138, 0.6303]], "relaxed_in": "r²SCAN+rVV10", "before_relaxation": {"source": "a measured one from the Crystallography Open Database", "space_group": "P2_1", "cell": {"a": 7.034, "b": 10.247, "c": 9.484, "beta": 106.83}, "sites": [["Cd", "2a", 0.0705, 0, 0.432], ["C", "2a", 0.0126, 0.7542, 0.9617], ["C", "2a", 0.0421, 0.6625, 0.8668], ["C", "2a", 0.0803, 0.5864, 0.2944], ["C", "2a", 0.0851, 0.7162, 0.3739], ["C", "2a", 0.2259, 0.5891, 0.8788], ["C", "2a", 0.2727, 0.2125, 0.2516], ["C", "2a", 0.3947, 0.4395, 0.7945], ["C", "2a", 0.4025, 0.6019, 0.9835], ["O", "2a", 0.0091, 0.7227, 0.4766], ["O", "2a", 0.1587, 0.812, 0.3253], ["N", "2a", 0.0925, 0.4746, 0.3922], ["N", "2a", 0.1207, 0.1389, 0.2538], ["N", "2a", 0.222, 0.4962, 0.771], ["N", "2a", 0.434, 0.343, 0.7091], ["N", "2a", 0.4495, 0.2086, 0.3519], ["H", "2a", 0.0338, 0.4054, 0.3487], ["H", "2a", 0.0417, 0.0808, 0.7859], ["H", "2a", 0.1074, 0.7804, 0.0474], ["H", "2a", 0.1906, 0.5832, 0.2523], ["H", "2a", 0.2266, 0.4654, 0.4318], ["H", "2a", 0.3284, 0.3107, 0.6448], ["H", "2a", 0.4283, 0.6611, 0.0611], ["H", "2a", 0.4533, 0.1625, 0.4259], ["H", "2a", 0.4526, 0.8272, 0.2938], ["H", "2a", 0.4784, 0.7787, 0.6461], ["S", "2a", 0.2254, 0.3151, 0.0993], ["S", "2a", 0.4282, 0.9934, 0.0475], ["Cl", "2a", 0.4094, 0.0157, 0.625]]}}, "values": {"formation_energy_eV_per_atom": -0.311, "energy_above_hull_meV_per_atom": 170, "cohesive_energy_eV_per_atom": 4.57, "band_gap_eV": 2.55, "gap_is_direct": true, "least_direct_gap_eV": 2.55, "density_g_per_cm3": 2.23, "volume_Å3_per_atom": 10.8, "magnetic_order": "none", "covalent_groups_of_non_metals_per_formula_unit": {"C6H6N4S2": 1, "C2H4NO2": 1}, "dimensions_of_bonding": 1, "is_polar": true, "nearest_neighbours_Å": {"N–H": 1.01, "C–H": 1.08, "C–O": 1.26, "C–N": 1.32, "C–C": 1.36, "C–S": 1.72, "Cd–N": 2.3, "H–Cl": 2.3}, "neighbours": {"Cd": "3 N (1 at 2.30, 1 at 2.31 and 1 at 2.35 Å), 3 O (1 at 2.36, 1 at 2.55 and 1 at 2.90 Å) and 1 Cl at 2.56 Å", "C1 and C8": "1 H at 1.08 Å, 1 C at 1.36 Å and 1 S at 1.72 Å (C–C–S 110°)", "C2 and C5": "2 C at 1.36 to 1.45 Å and 1 N at 1.38 Å", "C3": "2 H at 1.09 Å (108° apart), 1 N at 1.47 Å and 1 C at 1.52 Å (N–C–C 112°)", "C4": "2 O at 1.26 and 1.27 Å (124° apart) and 1 C at 1.52 Å", "C6 and C7": "2 N at 1.32 to 1.35 Å (124° apart) and 1 S at 1.74 to 1.75 Å", "O1": "1 C at 1.26 Å and 2 Cd at 2.55 and 2.90 Å", "O2": "1 C at 1.27 Å and 1 Cd at 2.36 Å (C–O–Cd 106°)", "N1": "2 H at 1.02 Å (107° apart), 1 C at 1.47 Å and 1 Cd at 2.30 Å (C–N–Cd 114°)", "N2 and N3": "2 C at 1.32 to 1.38 Å (112° apart) and 1 Cd at 2.31 to 2.35 Å", "N4 and N5": "2 H at 1.01 to 1.02 Å (117 to 119° apart) and 1 C at 1.34 to 1.35 Å", "H1": "1 N at 1.02 Å, facing 1 N at 2.80 Å (N–H···N 139°, beyond van der Waals contact)", "H2, H3, H4 and H7": "1 C at 1.08 to 1.09 Å", "H5": "1 N at 1.02 Å, facing 1 Cl at 2.65 Å (N–H···Cl 135°)", "H6": "1 N at 1.01 Å, facing 1 O at 2.17 Å (N–H···O 161°)", "H8 and H10": "1 N at 1.02 Å, facing 1 Cl at 2.30 to 2.31 Å (N–H···Cl 149 to 168°)", "H9": "1 N at 1.02 Å, facing 1 O at 1.90 Å (N–H···O 167°)", "S1 and S2": "2 C at 1.72 to 1.75 Å (90° apart)", "Cl": "2 H at 2.30 and 2.31 Å (bonded to other atoms) and 1 Cd at 2.56 Å"}, "shortest_distances_of_other_pairs_Å": {"Cd–C": 2.97}, "lowest_mixture_of_other_formulas": [{"formula": "C", "share_of_atoms": 0.261}, {"formula": "NH4Cl", "space_group": "P-43m", "share_of_atoms": 0.207, "formation_energy_eV_per_atom": -0.706, "structure_is_from": "the Materials Project"}, {"formula": "NH4CH2O2N", "space_group": "Ibam", "share_of_atoms": 0.163, "formation_energy_eV_per_atom": -0.731, "structure_is_from": "the Materials Project"}, {"formula": "(NH4)2SO4", "space_group": "Pna2_1", "share_of_atoms": 0.148, "formation_energy_eV_per_atom": -0.92, "structure_is_from": "the Materials Project"}, {"formula": "N2", "space_group": "P4_2/mnm", "share_of_atoms": 0.079, "formation_energy_eV_per_atom": -0.047, "structure_is_from": "the Materials Project"}, {"formula": "(NH4)2S5", "space_group": "P2_1/c", "share_of_atoms": 0.074, "formation_energy_eV_per_atom": -0.3, "structure_is_from": "the Materials Project"}, {"formula": "CdS", "space_group": "P6_3mc", "share_of_atoms": 0.069, "formation_energy_eV_per_atom": -0.786, "structure_is_from": "the Materials Project"}], "energy_above_that_mixture_meV_per_atom": 170}, "measured": ["Measured at 295 K: a = 7.034 Å, b = 10.247 Å, c = 9.484 Å and β = 106.83° (Acta Crystallographica E, 2005; COD 2207240). The relaxed volume is 4.2% smaller. In the measured cell, the relaxed fractional coordinates put every atom but H within 0.12 Å of its measured place, and every H within 0.28 Å. A measured place of H is often rough, above all where it was found with X-rays, which hardly see H and put it too near the atom that it is bonded to."], "notes_on_the_results": {"notes": ["DFT reaches this structure both by itself and after a learned potential has taken the relaxation's first steps. No distortion of lower symmetry was looked for, except any that an order of spins or orbitals brings, so the crystal may be unstable against one.", "Through its 3 O, 3 N and 1 Cl, Cd shares corners with 2 Cd. That count leaves out C and S.", "The strongest bonds, judged by their lengths, form chains, and the shortest contact between those is O–H at 1.90 Å. Between atoms other than H it is O–N at 2.91 Å.", "The formation energy is relative to hcp Cd, graphite, O₂ molecules, N₂ molecules, H₂ molecules, orthorhombic S₈ and Cl₂ molecules.", "No moments survive from a start with parallel spins.", "The band gap is direct, at Γ."]}, "run_times": {"relaxation_and_ground_state": ["The learned potential PET-MAD, first guess at the structure, which DFT may not use (58 atoms): 40 s on 4 vCPUs (Intel Xeon).", "r²SCAN+rVV10 single point, 2 runs (58 atoms, 20 k-points, spin-polarised): 25 to 26 s each on 16 vCPUs (AMD EPYC).", "r²SCAN+rVV10 relaxation, 3 runs (58 atoms): from 36 s (72 k-points, 2 steps) to 65 s (20 k-points, 13 steps) on 16 vCPUs (AMD EPYC), summing to 2.4 min.", "r²SCAN+rVV10 single point with band energies, 2 runs (58 atoms, 20 k-points): 15 s (bands at 5 k-points) and 39 s (bands at 50 k-points) on 16 vCPUs (AMD EPYC).", "Together these used 69 vCPU-minutes."]}}